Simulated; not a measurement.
{"material": "amorphous Si₄₉Y₄₃Mg₈ oxide", "family": "silicate, aluminate and oxynitride glasses", "design": {"Al": 0, "Mg": 8, "Sr": 0, "La": 0, "Y": 43, "Sc": 0, "Ta": 0, "Ti": 0, "nitrogen": 0}, "nominal_atomic_percent": {"Si": 18.11, "Y": 15.9, "Mg": 2.96, "O": 63.03}, "method": "A learned potential (a NEP fitted to r²SCAN) cooled 16 melts of about 402 atoms from 3808 K at 7 K/ps in LAMMPS. Anions were kept from pairing in the melts, and any percentage of N in the name is of the anions. The densities and neighbours are the potential's, at 300 K, over the 16 that stayed amorphous. The mean coordination counts the anions around a cation, which lie within 2.7 Å of Mg, 2.1 Å of Si and 3 Å of Y. The neighbours are counted in the same way. The rest are means over small cells, which the potential quenched faster. r²SCAN in the DFT code relaxed the atoms without spin, in a cell whose volume the potential had set, and HSE06 was run on the result. A gap lies between a cell's highest filled and lowest empty levels at Γ, so tail and defect states count. The formation energy is from the elements' crystals and O₂ and N₂ molecules, with no correction. The quench is many orders of magnitude faster than any real melt's, and the glass has no hydrogen or pores, so a deposited film may be denser or lighter. This composition may crystallise or unmix when it is really melted.", "check_against_measurements": {"summary": "This method's density was compared with 56 measurements on bulk silicate, aluminate and oxynitride glasses, of which 23 were new after the potential's last refit. It was 4% low on average and 11% low at worst, in the only glass with Ta, and a change between two glasses was off by 3.7% (root mean square). Only one glass had Ti, and every one with nitrogen also had Mg, Sr, Sc, Y or La. The number density is the same quantity over the known mean mass, so it has the same errors. No deposited film was compared, and nor was any gap, formation energy or coordination number.", "properties": {"density": {"bar": "met", "least_change_taken_as_resolved": "8%"}, "number density": {"bar": "met", "least_change_taken_as_resolved": "8%"}}}, "density_g_per_cm3": {"mean": 3.728, "standard_error": 0.012}, "atoms_per_nm3": {"mean": 74.778, "standard_error": 0.24}, "mean_coordination": {"mean": 5.229, "standard_error": 0.014}, "formation_energy_ev_per_atom": {"mean": -3.31, "standard_error": 0.007}, "r2scan_gap_ev": {"mean": 4.652, "standard_error": 0.047}, "hse06_gap_ev": {"mean": 5.72, "standard_error": 0.051}, "each_glass_density_g_per_cm3": [3.771, 3.742, 3.718, 3.696, 3.761, 3.793, 3.778, 3.67, 3.74, 3.792, 3.687, 3.682, 3.642, 3.684, 3.786, 3.713], "neighbours": {"Mg": {"O": {"number": 4.853, "distance_angstrom": 2.076}}, "Si": {"O": {"number": 4.008, "distance_angstrom": 1.636}}, "Y": {"O": {"number": 6.689, "distance_angstrom": 2.373}}}, "small_cells": {"asked": 6, "relaxed": 6, "with_hse06": 6, "whose_relaxation_ended_early": 0, "with_crystalline_order": 0}, "run_times": ["a learned potential's quench at 7 K/ps in LAMMPS, 4 melts to a run, 4 runs (400 to 403 atoms): 3,617 to 4,041 s each on 4 vCPUs (AMD EPYC).", "a learned potential's quench of 6 small cells in LAMMPS (78 atoms): 324 s on 4 vCPUs (AMD EPYC).", "r²SCAN relaxation, 6 runs (76 to 84 atoms): 18 to 52 s each on 16 vCPUs (Intel Xeon).", "r²SCAN single point, 6 runs (76 to 84 atoms): 6 to 13 s each on 16 vCPUs (AMD EPYC, Intel Xeon).", "HSE06 single point, 6 runs (76 to 84 atoms): 15 to 56 s each on 16 vCPUs (Intel Xeon)."]}